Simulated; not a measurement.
{"formula": "TaS2", "space_group": "P6_3/mmc", "property": "effective masses", "method": {"name": "r²SCAN+rVV10 without spin–orbit coupling or phonons, as the bare bands' conductivity masses, averaged over each edge's carriers at 300 K", "program": "The DFT code and BoltzTraP2 26.3.1", "known_error": "We have no test on magnets, whose masses depend strongly on the functional."}, "notes": ["A carrier's mass is the harmonic mean over directions.", "The distance to the next band is the least at one k-point, among the states within 0.1 eV of the edge.", "The masses are averaged over magnetic domains.", "The moments are held in their order, which a real crystal may have lost at 300 K. Another order, even of nearly the same energy, can halve or double a heavy mass.", "The magnetic cell is 4 times as large as the crystal's primitive cell. That folds the bands, so the next band can be the same one, brought from another wavevector.", "The remaining notes are on the crystal's structure and ground state.", "The ground state's two gaps alone don't show whether spin–orbit coupling has inverted the bands.", "The magnetic orders were compared without spin–orbit coupling, which is strong on Ta, and can change which is lowest.", "r²SCAN+rVV10 can choose the wrong magnetic order, or give one to a crystal that really has none."], "caution": "Some of these results are doubtful; see the notes after them.", "structure": {"cell": {"a": 3.324, "c": 12.227}, "sites": [["Ta", "2b", 0, 0, 0.25], ["S", "4f", "1/3", "2/3", 0.1226]], "relaxed_in": "r²SCAN+rVV10", "starting_structure": "a measured one from the Crystallography Open Database"}, "values": {"electron_mass_mₑ": 2.5, "electron_masses_by_direction_mₑ": {"in the ab plane": 1.7, "along c": 32}, "electron_density_of_states_mass_mₑ": 6.7, "effective_density_of_conduction_states_at_300_K_per_cm3": 4.4e+20, "distance_to_the_next_conduction_band_of_its_spin_eV": 0.0, "hole_mass_mₑ": 1.5, "hole_masses_by_direction_mₑ": {"in the ab plane": 1.1, "along c": 4.6}, "hole_density_of_states_mass_mₑ": 3.6, "effective_density_of_valence_states_at_300_K_per_cm3": 1.7e+20, "distance_to_the_next_valence_band_of_its_spin_eV": 0.0}, "ground_state": {"method": "r²SCAN+rVV10", "program": "dft", "energy_above_hull_meV_per_atom": 0, "magnetic_order": "antiferromagnetic"}, "notes_on_the_results": {"notes": ["Spin–orbit coupling, which is left out, takes much of r²SCAN+rVV10's gap, so the real masses may be far from these, and even several times lighter.", "The gap of these bands, 0.13 eV, is well under HSE06's, 0.45, but HSE06 can overstate the gaps of such compounds, so either may be the nearer.", "The real crystal may be a metal, without these band edges.", "The remaining notes are on the crystal's structure and ground state.", "In its magnetic order, a distortion shifts atoms by up to 0.01 Å, which is averaged out in the structure that is given.", "Calculated moments can open a gap as narrow as this crystal's in one that is really a metal, as r²SCAN's do in TaSe₂, though a real gap may also be wider."]}, "run_times": {"this_property": ["r²SCAN+rVV10 single point with band energies, 7 runs (24 atoms, 256 k-points, spin-polarised): from 63 s (bands at 32 k-points) to 3.0 min (bands at 250 k-points) on 16 vCPUs, summing to 14 min.", "BoltzTraP2, band interpolation and Boltzmann transport (24 atoms, 18 bands, 689 irreducible k-points): 17 s on 4 vCPUs (Intel Xeon).", "Together these used 3.9 vCPU-hours."]}}